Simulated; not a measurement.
{"material": "amorphous Fe₆₈B₁₂Nb₁₂Co₈", "nominal_atomic_percent": {"B": 12.0, "Co": 8.0, "Fe": 68.0, "Nb": 12.0}, "how_its_cells_were_made": "The learned potential PET-OMat-S 1.0 cooled 4 melts of about 100 atoms (starting temperature 3000 to 3500 K) at 83 to 95 K/ps, with its pressure corrected to DFT's, to 45% of their starting temperature, and then to 300 K in a few ps. VASP, in r²SCAN at one k-point, with collinear spin from a ferromagnetic start, then relaxed each glass's atoms and volume at 0 K. So fast a quench leaves more disorder than a real glass has, and the composition may really crystallise or unmix.", "cell": "Number 1 of 4. One cell's values scatter about the glass's.", "atoms_in_the_cell": {"B": 12, "Co": 8, "Fe": 68, "Nb": 12}, "structure": {"method": "A learned potential's quench, relaxed in r²SCAN by VASP.", "cubic_cell_side_angstrom": 10.555, "positions_angstrom": {"B": [[3.85, 5.45, 0.85], [0.95, 5.28, 5.36], [5.04, 8.31, 2.96], [1.95, 0.15, 4.38], [0.93, 5.25, 10.14], [3.28, 3.37, 6.95], [10.34, 10.1, 7.83], [10.27, 7.45, 3.44], [5.75, 0.09, 0.3], [2.98, 9.28, 8.94], [3.22, 3.08, 3.67], [0.44, 0.04, 0.33]], "Co": [[7.59, 9.76, 10.04], [9.94, 1.24, 1.69], [9.97, 5.63, 1.53], [8.38, 1.25, 5.72], [0.84, 5.96, 8.25], [1.36, 0.09, 8.92], [3.66, 1.03, 3.73], [9.91, 5.6, 4.13]], "Fe": [[1.78, 1.64, 0.25], [7.6, 0.61, 1.34], [1.26, 10.4, 2.3], [3.03, 4.56, 5.2], [8.32, 6.96, 2.7], [10.4, 1.07, 4.3], [7.41, 5.86, 8.34], [6.67, 8.49, 1.35], [7.78, 4.53, 3.15], [2.08, 2.0, 8.01], [7.06, 1.58, 9.55], [9.73, 3.45, 5.26], [3.67, 0.59, 1.42], [6.41, 1.65, 7.02], [9.59, 9.77, 5.98], [1.4, 4.3, 3.41], [5.15, 2.18, 0.24], [3.09, 9.17, 3.2], [1.9, 5.55, 1.39], [5.62, 10.3, 2.53], [5.66, 10.48, 8.55], [3.67, 0.6, 9.57], [5.98, 7.03, 6.35], [4.67, 8.92, 10.28], [9.93, 9.35, 9.64], [3.78, 5.06, 2.98], [9.72, 5.37, 6.82], [1.96, 2.18, 5.31], [4.63, 2.39, 8.32], [3.18, 3.3, 1.46], [5.53, 6.53, 10.53], [1.82, 6.67, 3.96], [0.43, 7.32, 5.88], [1.28, 10.48, 6.36], [5.68, 5.07, 4.44], [9.37, 5.27, 9.61], [10.36, 1.64, 7.05], [8.36, 7.42, 10.33], [0.54, 9.13, 4.21], [1.3, 7.83, 1.95], [9.89, 3.35, 2.82], [4.57, 2.69, 5.29], [0.33, 3.51, 8.95], [8.07, 1.93, 3.37], [6.28, 4.05, 9.48], [1.28, 3.92, 6.82], [1.33, 8.45, 7.92], [6.08, 0.87, 4.7], [7.58, 5.53, 0.77], [5.86, 6.36, 2.44], [4.95, 6.33, 8.38], [2.11, 9.35, 0.3], [4.2, 7.02, 4.49], [5.53, 4.35, 1.17], [9.83, 1.36, 9.65], [4.26, 8.56, 7.48], [3.7, 7.39, 1.74], [6.63, 7.86, 4.12], [1.55, 2.06, 2.79], [7.09, 3.17, 5.2], [4.86, 9.36, 4.84], [8.37, 0.2, 8.01], [6.49, 8.13, 8.74], [2.58, 8.67, 5.57], [8.74, 7.62, 5.13], [0.27, 7.27, 10.24], [7.74, 5.45, 5.61], [0.51, 3.56, 0.77]], "Nb": [[9.11, 7.77, 7.77], [2.81, 6.95, 9.81], [3.82, 0.48, 6.56], [5.41, 4.43, 6.96], [3.07, 4.16, 9.41], [6.84, 9.51, 6.38], [2.86, 6.31, 6.82], [8.25, 9.86, 3.7], [5.61, 2.62, 2.84], [9.63, 9.0, 1.54], [8.35, 3.27, 7.81], [8.25, 3.12, 0.73]]}}, "density": {"method": "The volume that VASP's r²SCAN gave after the learned potential's quench.", "known_error": "Against 31 measured amorphous metals it was 3% high on average, and its root-mean-square error in a change was 9%.", "g_per_cm3": 7.78}}